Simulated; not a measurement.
{"formula": "Bi2MnPdO6", "space_group": "R3", "property": "electric field gradients and quadrupole couplings", "method": {"name": "r²SCAN+U (U = 1.7 eV on Mn)", "program": "dft", "known_error": "In our tests on 74 crystals, none a known magnet or with a U, 83 quadrupole couplings lay typically 10% from the measured ones, but small ones can be far off, and in four salts with nearly degenerate d orbitals Fe's Mössbauer splittings were mostly 1.6 to 3 times too large."}, "notes": ["The gradients are for atoms at rest. Vzz is the tensor's principal value of largest size. A coupling is the size of eQVzz/h, for the isotope's tabulated quadrupole moment Q (Stone, IAEA, INDC(NDS)-0833, 2021, and for Bi arXiv:2503.19488). A site's number counts its element's sites in the structure's order. The gradients are calculated with harder PAW data than usual, which can change the gradients at elements other than Bi by about a tenth.", "Spin–orbit coupling is left out, which can move the gradients at and beside Bi. In our tests it moved some heavy elements' by next to nothing, and Bi's in Bi₂Se₃ by over half.", "The gradients are those of the magnetic state, whose order, uneven filling of the orbitals or slight distortion can give a site a gradient or an asymmetry that the structure's symmetry forbids. Where it makes a site's atoms differ, the largest is given. An NQR line leaves out the hyperfine field of that order, which would split it.", "The remaining notes are on the crystal's structure and ground state.", "In our tests on oxides, the gap in r²SCAN with a U missed measured ones by 0.5 eV on average, and was about as often too wide as too narrow.", "r²SCAN+U can choose the wrong magnetic order, or give one to a crystal that really has none."], "structure": {"cell": {"a": 5.662, "c": 13.944}, "sites": [["Bi", "3a", 0, 0, 0], ["Bi", "3a", 0, 0, 0.496], ["Mn", "3a", 0, 0, 0.2206], ["Pd", "3a", 0, 0, 0.7131], ["O", "9b", 0.0994, 0.3532, 0.7863], ["O", "9b", 0.1031, 0.7436, 0.2876]], "relaxed_in": "r²SCAN+U (U = 1.7 eV on Mn)", "starting_structure": "a calculated one from the Alexandria database"}, "values": {"sites": {"Bi1": {"Vzz_1e21_V_per_m2": -25.6, "asymmetry": 0.0, "Vzz_axis": "along c", "isotope": "209Bi", "quadrupole_coupling_size_MHz": 261, "highest_NQR_line_MHz": 43.5}, "Bi2": {"Vzz_1e21_V_per_m2": -18.1, "asymmetry": 0.01, "Vzz_axis": "along c", "isotope": "209Bi", "quadrupole_coupling_size_MHz": 185, "highest_NQR_line_MHz": 30.8}, "Mn": {"Vzz_1e21_V_per_m2": 0.88, "asymmetry": 0.0, "isotope": "55Mn", "quadrupole_coupling_size_MHz": 7.01, "highest_NQR_line_MHz": 2.1}, "Pd": {"Vzz_1e21_V_per_m2": null}, "O1": {"Vzz_1e21_V_per_m2": 8.03, "asymmetry": 0.64, "isotope": "17O", "quadrupole_coupling_size_MHz": 4.97, "highest_NQR_line_MHz": 1.39}, "O2": {"Vzz_1e21_V_per_m2": 8.76, "asymmetry": 0.58, "isotope": "17O", "quadrupole_coupling_size_MHz": 5.42, "highest_NQR_line_MHz": 1.54}}}, "ground_state": {"method": "r²SCAN+U", "program": "dft", "energy_above_hull_meV_per_atom": 108, "magnetic_order": "antiferromagnetic"}, "notes_on_the_results": {"notes": ["In 10²¹ V/m², Vzz comes out as −0.23 (asymmetry 0.20) at Pd. That isn't given as a value, since it's what is left of large parts that cancel, on which our codes have disagreed.", "By Löwdin's projections, Bi1's p orbital along the axis of Vzz holds 0.60 electrons, and the two across it 0.53 each on average; Bi2's p orbital along the axis of Vzz holds 0.58 electrons, and the two across it 0.53 each on average. These counts move charge from anions to cations, so they compare only between sites with like neighbours, and to about 0.03 electron. In our tests an imbalance of under 0.2 electron followed the gradient poorly."]}, "run_times": {"this_property": ["r²SCAN+U single point with electric field gradients (20 atoms, 168 k-points, spin-polarised, 800 eV cutoff): 2.1 min on 16 vCPUs (AMD EPYC).", "r²SCAN+U single point (20 atoms, 168 k-points, spin-polarised): 1.8 min on 16 vCPUs (AMD EPYC).", "Together these used 63 vCPU-minutes."]}}